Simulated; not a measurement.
{"formula": "Sr2Rh4Sb3", "space_group": "Cmce", "property": "relaxed structure and formation energy", "method": {"name": "r²SCAN", "program": "dft", "known_error": "On compounds other than oxides and halides in our tests, it missed measured formation enthalpies by 0.06 eV per atom and volumes by 1.6% on average. Its competing phases and elements may have used any of our builds. Put on one zero, their energies agreed within 0.13 meV per atom in nine of ten, but about one magnetic run in fifty ended in another state."}, "notes": ["A learned potential took the relaxation's first steps, and DFT finished it. No distortion of lower symmetry was looked for, except any that an order of spins or orbitals brings, so the crystal may be unstable against one.", "The values with spin–orbit coupling rest on a further run, with no atom moved. All the others leave it out.", "The hull is built from a list of measured and predicted phases of these elements, in the same method. Most of those were relaxed by a learned potential and then loosely by DFT, which in a few left the potential's cell as it was.", "In our tests the cohesive energies of 22 transition metals missed by 0.4 eV per atom on average, and a compound carries its elements' errors in proportion.", "The states at the Fermi level are averaged over about 0.1 eV.", "A label such as Rh1 counts that element's sites, in the structure's order.", "The formation energy is relative to fcc Sr (ferromagnetic in r²SCAN, unlike the real metal; the moments lower that metal by about 8 meV per Sr atom), fcc Rh and rhombohedral Sb.", "Our list of phases has no other structure of this formula, so none was compared."], "structure": {"cell": {"a": 6.21, "b": 15.984, "c": 7.503}, "sites": [["Sr", "8f", 0, 0.1004, 0.4166], ["Rh", "8e", 0.25, 0.4266, 0.25], ["Rh", "8f", 0, 0.1764, 0.0137], ["Sb", "4a", 0, 0, 0], ["Sb", "8e", 0.25, 0.2631, 0.25]], "relaxed_in": "r²SCAN", "before_relaxation": {"source": "a calculated one from the Alexandria database", "space_group": "Cmce", "cell": {"a": 6.253, "b": 16.089, "c": 7.557}, "sites": [["Sr", "8f", 0, 0.1007, 0.4152], ["Rh", "8e", 0.25, 0.4273, 0.25], ["Rh", "8f", 0, 0.1755, 0.0145], ["Sb", "4a", 0, 0, 0], ["Sb", "8e", 0.25, 0.2636, 0.25]]}}, "values": {"formation_energy_eV_per_atom": -0.667, "energy_above_hull_meV_per_atom": 71, "cohesive_energy_eV_per_atom": 4.33, "band_gap_eV": 0.0, "states_at_fermi_level_per_eV_per_atom": 0.62, "unenhanced_sommerfeld_coefficient_mJ_per_K2_per_mol_of_atoms": 1.47, "density_g_per_cm3": 8.49, "volume_Å3_per_atom": 20.69, "magnetic_order": "none", "formation_energy_with_spin_orbit_eV_per_atom": -0.662, "band_gap_with_spin_orbit_eV": 0.0, "states_at_fermi_level_with_spin_orbit_per_eV_per_atom": 0.62, "dimensions_of_bonding": 3, "is_polar": false, "nearest_neighbours_Å": {"Rh–Sb": 2.61, "Sr–Rh": 2.98}, "neighbours": {"Sr": "8 Rh at 2.98 to 3.64 Å, 5 Sb (2 at 3.28, 1 at 3.51 and 2 at 3.55 Å) and 1 Sr at 3.45 Å [2 more Sb at 3.66 Å]", "Rh1": "3 Sb (1 at 2.61 and 2 at 2.70 Å), 4 Sr (2 at 2.98 and 2 at 3.42 Å) and 4 Rh (2 at 3.01 and 2 at 3.11 Å)", "Rh2": "5 Sb (2 at 2.69, 2 at 2.73 and 1 at 2.82 Å), 2 Rh at 3.01 Å and 4 Sr (1 at 3.26, 2 at 3.37 and 1 at 3.64 Å)", "Sb1": "6 Rh (4 at 2.70 and 2 at 2.82 Å) and 6 Sr (2 at 3.51 and 4 at 3.55 Å) [icosahedron]", "Sb2": "5 Rh (1 at 2.61, 2 at 2.69 and 2 at 2.73 Å), 2 Sb at 3.11 Å and 2 Sr at 3.28 Å [2 more Sr at 3.66 Å]"}, "lowest_mixture_of_other_formulas": [{"formula": "SrRh3Sb2", "space_group": "C2/m", "share_of_atoms": 0.667, "formation_energy_eV_per_atom": -0.67, "structure_is_from": "Alexandria"}, {"formula": "SrRhSb", "space_group": "P2_1/c", "share_of_atoms": 0.333, "formation_energy_eV_per_atom": -0.875, "structure_is_from": "Alexandria"}], "energy_above_that_mixture_meV_per_atom": 71}, "notes_on_the_results": {"notes": ["No lower state came from starting with parallel or opposed spins."]}, "run_times": {"relaxation_and_ground_state": ["The learned potential PET-MAD, first guess at the structure, which DFT may not use (18 atoms): 12 s on 4 vCPUs (Intel Xeon).", "r²SCAN single point, 2 runs (18 atoms): 27 s (96 k-points, light settings) and 47 s (36 k-points, spin-polarised) on 4 vCPUs (Intel Xeon).", "r²SCAN single point, 10 runs (18 atoms): from 16 s to 43 s (both of those: 96 k-points, spin-polarised, light settings) on 16 vCPUs (Intel Xeon), summing to 4.3 min.", "r²SCAN relaxation (18 atoms, 120 k-points, 5 steps): 25 s on 16 vCPUs (Intel Xeon).", "r²SCAN single point with band energies (18 atoms, 120 k-points, bands at 136 k-points): 41 s on 16 vCPUs (Intel Xeon).", "r²SCAN single point with density of states (18 atoms, 48 k-points, 384-point k-mesh for the density of states): 14 s on 16 vCPUs (Intel Xeon).", "r²SCAN+SOC single point with density of states (18 atoms, 48 k-points, 384-point k-mesh for the density of states): 2.3 min on 16 vCPUs (Intel Xeon).", "Together these used 2.2 vCPU-hours."]}}